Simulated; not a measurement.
{"formula": "Ti2Fe2IrPdAl2", "space_group": "P-4m2", "property": "altermagnetism and spin splitting", "method": {"name": "r²SCAN", "program": "dft", "known_error": "Its classing of a given order agreed with a second analysis for all 137 antiferromagnets in our tests, so it is as sure as the calculated order and structure."}, "notes": ["The values leave out spin–orbit coupling.", "The remaining notes are on the crystal's structure and ground state.", "r²SCAN puts the magnetic metals Cr, Fe and Co too low in energy beside many of their compounds, so one that has been made can seem unstable, most of all where that element is among its competing phases.", "r²SCAN can give a metal moments that are too large, or that the real one lacks, and can choose the wrong order."], "caution": "The crystal's structure or ground state is in some doubt; see the notes after the results.", "structure": {"cell": {"a": 4.239, "c": 6.007}, "sites": [["Ti", "2g", 0, 0.5, 0.2453], ["Fe", "1a", 0, 0, 0], ["Fe", "1c", 0.5, 0.5, 0.5], ["Ir", "1b", 0.5, 0.5, 0], ["Pd", "1d", 0, 0, 0.5], ["Al", "2g", 0, 0.5, 0.7497]], "relaxed_in": "r²SCAN", "starting_structure": "a calculated one from the Open Quantum Materials Database"}, "values": {"is_altermagnet": false, "largest_spin_moment_within_a_sphere_μB": 1.49}, "ground_state": {"method": "r²SCAN", "program": "dft", "energy_above_hull_meV_per_atom": 46, "magnetic_order": "antiferromagnetic"}, "notes_on_the_results": {"notes": ["In the calculated order, spins are opposed in all of the Fe1–Fe1 pairs at 4.24 Å and in all of the Fe2–Fe2 pairs at 4.24 Å. An element's sites are numbered as they come in the structure. The real crystal's pattern can be another.", "It isn't an altermagnet, since a translation takes one spin's atoms to the other's, which makes the two spins' bands the same at every k-point. None of the orders that were searched is one.", "The remaining notes are on the crystal's structure and ground state.", "In its magnetic order, a distortion strains the crystal by up to 0.2%, which is averaged out in the structure that is given."]}}